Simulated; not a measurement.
{"formula": "LaMnFeGe2", "space_group": "I-4m2", "property": "altermagnetism and spin splitting", "method": {"name": "r²SCAN", "program": "dft", "known_error": "Its classing of a given order agreed with a second analysis for all 137 antiferromagnets in our tests, so it is as sure as the calculated order and structure."}, "notes": ["These values belong to the calculated collinear order, which may well not be the real one, and another order would have others.", "The remaining notes are on the crystal's structure and ground state.", "r²SCAN puts the magnetic metals Cr, Fe and Co too low in energy beside many of their compounds, so one that has been made can seem unstable, most of all where that element is among its competing phases.", "r²SCAN can give a metal moments that are too large, or that the real one lacks, and can choose the wrong order."], "caution": "The crystal's structure or ground state is in some doubt; see the notes after the results.", "values": {"is_altermagnet": false, "largest_spin_moment_within_a_sphere_μB": 3.55}, "structure": {"cell": {"a": 4.169, "c": 10.887}, "sites": [["La", "2a", 0, 0, 0], ["Mn", "2c", 0, 0.5, 0.25], ["Fe", "2d", 0, 0.5, 0.75], ["Ge", "4e", 0, 0, 0.3784]], "relaxed_in": "r²SCAN", "starting_structure": "a calculated one from the Materials Project"}, "ground_state": {"method": "r²SCAN", "program": "dft", "energy_above_hull_meV_per_atom": 37, "magnetic_order": "antiferromagnetic"}, "notes_on_the_results": {"notes": ["In the calculated order, spins are opposed in half of the Fe–Mn pairs at 2.95 Å and in half of the Fe–Fe pairs at 4.17 Å. The real crystal's pattern can be another.", "It isn't an altermagnet, since a translation takes one spin's atoms to the other's, which makes the two spins' bands the same at every k-point. None of the orders that were searched is one.", "The remaining notes are on the crystal's structure and ground state.", "In its magnetic order, a distortion strains the crystal by up to 1.2% and shifts atoms by up to 0.06 Å, which is averaged out in the structure that is given."]}}